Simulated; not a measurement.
{"property": "XPS core-level shifts at a defect", "host": "4H-SiC", "formula": "SiC", "space_group": "P6_3mc", "defect": "Cl on a site of C next to Mg on a site of Si", "symbol": "Cl_C–Mg_Si(-1)", "charge": -1, "series": ["Core-level shifts of Cl in 4H-SiC", "Core-level shifts of Mg in 4H-SiC", "Core-level shifts of the host's atoms around a guest on a site of C next to Mg on a site of Si in 4H-SiC"], "method": "Every value is calculated by DFT, and not measured, in the plane-wave PAW program VASP 6.6.1. The cell has 160 sites, on a lattice from r²SCAN in our DFT code, with one mean-value k-point, a cutoff of 410 eV and the PAW files C, Cl_GW, Mg_GW and Si_GW. The start is the lowest state of this charge in an earlier search of many sites, shapes and spins, in r²SCAN and HSE06. Its relaxation is in the meta-GGA r²SCAN, as a closed shell. That state's bonds, charges and core levels are used to choose at most three atoms, within 5.5 Å of the defect. On that structure, r²SCAN, the screened hybrid HSE06 and the GGA PBEsol give each one's binding energy as the difference of two total energies (ΔSCF), without and with a whole core hole. Its electron leaves the cell, the valence electrons relax, and the atoms and the other core electrons are held. The hole has no spin, and there is no spin–orbit coupling. Such an energy holds a constant of the PAW file, so only its shift is given, from a reference in the same supercell. Our own code aligns each cell with the perfect one by its far atoms' core levels, and takes out the potential of a charged defect's images, as Kumagai and Oba's point charges (Phys. Rev. B 89, 195205) in the crystal's calculated static permittivity. Bader charges are from critic2, with the smooth valence density summed in the whole density's basins, so they can differ from all-electron ones. The warm-ups start from neutral atoms' density, which in a charged cell draws a harmless warning from VASP's mixer (BRMIX).", "definitions": "A positive shift is to a higher binding energy. It's that between two peaks of one sample, with one Fermi level, in the limit of few defects. A defect that moves the Fermi level also moves all the peaks together, which isn't counted. A charged defect's own potential is counted, with no screening by free carriers or by a nearby defect of the other sign. The initial-state part is from the Kohn–Sham core level in the ground state, and the screening part is the rest, which is negative where the electrons screen the hole better than at the reference. The final state is the one that an SCF with a closed shell reached, and there are no satellites, widths or intensities. Few atoms lie beside a dilute defect, so a shift doesn't show that its peak could be seen. A small v is a vacancy.", "lab_check": "This method missed its lab check, whose mark was a mean miss of 25%. On 36 shifts of a host's atom with one or two known bonds changed, r²SCAN's mean miss was 0.63 eV, or 56% of the measured shifts' mean size (59% in HSE06 and 52% in PBEsol). Of the 34 that were measured at 0.3 eV or more, it gave 33 the right sign and 1 almost no shift, but it gave the smaller shift of Si–H in silicon the wrong sign. All are lines of O, C, Si, Ge or As, so no metal's line was checked, and none was measured at a lone defect in a bulk crystal. They are of the same bond at a surface, at an interface or in a film, where its strain, screening and charge differ. Our shift was too large in 13 of the 14 where our defect was charged (mostly O–H), and too small in 15 of the 22 where it was neutral. On 6 shifts between two forms of a guest, mostly in heavily doped or implanted samples, r²SCAN's mean miss was 2.55 eV (89%), with every sign right. Most of that miss is from two shifts in SiO₂ between forms of opposite charge, which it made about 2.5 times too large.", "known_error": "In our tests in r²SCAN, a cell about twice as large moved 35 shifts at 16 charged defects by a mean 0.02 eV (1.5% of their mean size) and at most 0.08, and 12 shifts at 6 neutral ones by a mean 0.04 eV (6%) and at most 0.15, at a deep defect in silicon. A cutoff of 600 eV with harder PAW files for the light elements moved 20 shifts by a mean 0.01 eV (0.7%). Like atoms' core levels in the perfect cells differ by up to 0.04 eV, and mostly by under 0.01, so a shift of under 0.1 eV means little. Searching 61 defects again, with three times the random moves, found a lower state at 7 of their 183 stable charges (4%).", "notes": ["In our test on one pair of gas molecules, the frozen core of this PAW file for Mg made the Mg 2p shift 13% larger than all-electron ΔSCF's in PySCF.", "In our tests on a few gas molecules, the frozen core of this PAW file for Si made Si 2p shifts about 10% larger than all-electron ΔSCF's in PySCF with bonds to F or Cl, and about 20% with bonds to O."], "lines": [{"line": "Cl 2p", "atom": "Cl1", "which": "the defect's own Cl", "neighbours_in_r²SCAN": "3 Si at 2.20 to 2.60 Å and 1 Mg at 2.30 Å", "Bader_charge_in_r²SCAN_e": -0.92, "against": "the line of Cl_C(+3) in the same crystal", "shift_eV": {"r²SCAN": -2.09, "HSE06": -2.11, "PBEsol": -2.04}, "agreement_between_methods": "The three methods agree on the sign. They span 0.07 eV, or 3% of their mean size.", "parts_in_r²SCAN_eV": {"initial_state": -2.31, "screening": 0.22}, "alignment_and_images_included_in_r²SCAN_eV": -1.32, "reference_sites_in_r²SCAN": [{"neighbours": "4 Si at 2.28 to 2.38 Å", "Bader_charge_e": -0.92}]}, {"line": "Mg 2p", "atom": "Mg2", "which": "the defect's own Mg", "neighbours_in_r²SCAN": "3 C at 2.02 to 2.03 Å and 1 Cl at 2.30 Å", "Bader_charge_in_r²SCAN_e": 1.56, "against": "the line of Mg_Si(-2) in the same crystal", "shift_eV": {"r²SCAN": 1.2, "HSE06": 1.22, "PBEsol": 1.13}, "agreement_between_methods": "The three methods agree on the sign. They span 0.09 eV, or 8% of their mean size.", "parts_in_r²SCAN_eV": {"initial_state": 1.18, "screening": 0.02}, "alignment_and_images_included_in_r²SCAN_eV": 0.46, "reference_sites_in_r²SCAN": [{"neighbours": "4 C at 2.08 to 2.10 Å", "Bader_charge_e": 1.56}]}, {"line": "Si 2p", "atom": "Si8", "which": "the Si whose bonds the defect changes most, or one of several such, which is on or near a site of its own, 2.6 Å from the nearest part of the defect", "neighbours_in_r²SCAN": "3 C at 1.85 Å and 3 Si at 2.46 to 2.48 Å", "Bader_charge_in_r²SCAN_e": 1.89, "against": "the line of Si on the same kind of site in the perfect crystal", "shift_eV": {"r²SCAN": -1.43, "HSE06": -1.49, "PBEsol": -1.27}, "shift_from_the_mean_line_of_all_its_sites_eV": {"r²SCAN": -1.45, "HSE06": -1.51, "PBEsol": -1.29}, "agreement_between_methods": "The three methods agree on the sign. They span 0.22 eV, or 16% of their mean size.", "parts_in_r²SCAN_eV": {"initial_state": -0.97, "screening": -0.46}, "alignment_and_images_included_in_r²SCAN_eV": -0.24, "reference_sites_in_r²SCAN": [{"is_this_atom's": true, "share": 0.5, "neighbours": "4 C at 1.88 to 1.89 Å", "Bader_charge_e": 2.74, "shift_from_the_mean_eV": -0.02}, {"share": 0.5, "neighbours": "4 C at 1.89 to 1.90 Å", "Bader_charge_e": 2.73, "shift_from_the_mean_eV": 0.02}]}], "structure_in_r²SCAN": {"shape": "One Cl lies on a 4-fold site of C, with 3 Si at 2.20 to 2.60 Å and 1 Mg at 2.30 Å. One Mg lies 0.33 Å from a 4-fold site of Si, with 3 C at 2.02 to 2.03 Å and 1 Cl at 2.30 Å. Those two atoms are 2.30 Å apart. Of the host's other atoms, these have drawn together: Si–Si from 3.08 to 2.46 Å, Si–Si from 3.08 to 2.48 Å and Si–Si from 3.08 to 2.46 Å. The site of C that holds Cl is of kind 1 of 2, which has 4 Si at 1.88 to 1.90 Å in the perfect crystal. The site of Si that holds Mg is of kind 1 of 2, which has 4 C at 1.88 to 1.89 Å in the perfect crystal.", "largest_force_eV_per_Å": 0.02, "triplet_above_the_closed_shell_at_this_structure_and_k_point_eV": 0.87, "nearest_and_most_shifted_atoms": {"columns": "atom, x, y and z (Å from the defect's middle), Bader charge (e), and initial-state shift (eV; C 1s, Cl 2p, Mg 2p and Si 2p) from its own site in the perfect crystal, or for one of the defect's own atoms from its reference", "rows": ["Cl1 0.945 0.544 -0.372 -0.92 -2.31", "Mg2 -0.945 -0.544 0.373 +1.56 +1.18", "C3 -0.680 -2.376 -0.434 -2.76 -1.48", "C4 -2.400 0.613 -0.429 -2.76 -1.42", "C5 -0.677 -0.377 2.376 -2.76 -1.39", "Si6 0.851 0.503 -2.568 +2.71 +0.73", "Si7 0.852 2.607 0.396 +2.71 +0.68", "Si8 3.006 -0.740 0.546 +1.89 -0.97", "Si9 -2.212 -3.089 0.254 +2.74 -0.54", "Si10 -3.787 -0.363 0.254 +2.74 -0.49", "Si11 -2.210 -1.266 2.832 +2.73 -0.49", "C12 3.976 0.546 -0.371 -2.79 -0.26", "C13 2.414 3.202 -0.340 -2.74 +0.15", "C14 2.411 -0.390 -2.904 -2.73 +0.12", "C15 0.861 2.302 -2.903 -2.74 +0.21", "Si16 0.846 -3.070 0.261 +2.77 -0.65", "Si17 0.847 -1.262 2.832 +2.75 -0.61"]}, "references": {"Cl_C(+3)": "One Cl lies on a 4-fold site of C, with 4 Si at 2.28 to 2.38 Å. The site of C that holds Cl is of kind 2 of 2, which has 4 Si at 1.89 Å in the perfect crystal.", "Mg_Si(-2)": "One Mg lies on a 4-fold site of Si, with 4 C at 2.08 to 2.10 Å. The site of Si that holds Mg is of kind 1 of 2, which has 4 C at 1.88 to 1.89 Å in the perfect crystal."}, "primitive_cell_Å": ["3.0779 0.0000 0.0000", "-1.5390 2.6655 0.0000", "0.0000 0.0000 10.0772"], "supercell_matrix": [[0, 4, 0], [2, -1, -1], [-5, -2, 0]], "nearest_image_Å": 12.3}, "run_times": ["r²SCAN relaxation in VASP, with core levels and a triplet's single point, 3 runs (160 atoms): 334 to 731 s each on 16 vCPUs (AMD EPYC).", "r²SCAN relaxation of the perfect cell in VASP, with core levels and Bader charges (160 atoms): 369 s on 16 vCPUs (AMD EPYC).", "r²SCAN single point in VASP, and its Bader charges in critic2, 4 runs (160 atoms): 192 to 294 s each on 16 vCPUs (AMD EPYC).", "r²SCAN single points without a core hole and with each, in VASP, from a semilocal warm-up, 5 runs (160 atoms): 379 to 1,103 s each on 16 vCPUs (AMD EPYC).", "HSE06 single point without a core hole, in VASP, from a semilocal warm-up, 4 runs (160 atoms): 552 to 722 s each on 16 vCPUs (AMD EPYC, Intel Xeon).", "HSE06 single point with a core hole, in VASP, from a semilocal warm-up, 9 runs (160 atoms): 359 to 755 s each on 16 vCPUs (AMD EPYC, Intel Xeon).", "PBEsol single points without a core hole and with each, in VASP, from a semilocal warm-up, 5 runs (160 atoms): 136 to 249 s each on 16 vCPUs (AMD EPYC).", "PBEsol single point without a core hole, in VASP, from a semilocal warm-up (160 atoms): 72 s on 16 vCPUs (AMD EPYC)."]}